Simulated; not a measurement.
{"formula": "Mg2Hf3Zn2", "space_group": "Cmmm", "property": "Bader charges", "method": {"name": "r²SCAN, with Bader's analysis of the density", "program": "our DFT code", "known_error": "In our tests on over 100 crystals, our DFT code's and VASP's mean charges of an element differed by 0.01 e in the median, and by about 0.3 e at most, in perchlorates, where our DFT code's match a calculation with all the electrons."}, "notes": ["A Bader charge is not an oxidation state: in a salt it's usually smaller, and in an alloy it also counts how the atoms share the space.", "Our own script averages the atoms' charges, and gives any maximum of the density on a bond between two like atoms of a non-metal or metalloid to those atoms.", "Electrons between the atoms, as in an electride, count as an atom's unless the density has a maximum there.", "The values leave out spin–orbit coupling."], "structure": {"cell": {"a": 3.099, "b": 29.315, "c": 3.111}, "sites": [["Mg", "4i", 0, 0.2029, 0], ["Hf", "2c", 0.5, 0, 0.5], ["Hf", "4i", 0, 0.0767, 0], ["Zn", "4j", 0, 0.3577, 0.5]], "relaxed_in": "r²SCAN", "starting_structure": "a calculated one from the Alexandria database"}, "values": {"mean_charges_e": {"Mg": 1.05, "Hf": 0.35, "Zn": -1.58}, "mean_basin_volumes_Å3": {"Mg": 12.8, "Hf": 20.1, "Zn": 27.6}}, "ground_state": {"method": "r²SCAN", "program": "our DFT code", "energy_above_hull_meV_per_atom": 104, "magnetic_order": "none"}, "run_times": {"this_property": ["Our DFT code, r²SCAN single point with Bader charges (7 atoms, 960 k-points): 46 s on 4 vCPUs (AMD EPYC)."]}}